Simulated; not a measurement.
{"formula": "VAuZn", "space_group": "Cmcm", "property": "electric field gradients and quadrupole couplings", "method": {"name": "r²SCAN", "program": "dft", "known_error": "These runs use the DFT code's usual PAW data, as the ground state did."}, "notes": ["The gradients are for atoms at rest. Vzz is the tensor's principal value of largest size. A coupling is the size of eQVzz/h, for the isotope's tabulated quadrupole moment Q (Stone, IAEA, INDC(NDS)-0833, 2021).", "Spin–orbit coupling is left out, which can move the gradients at and beside Au. In our tests it moved some heavy elements' by next to nothing, and Bi's in Bi₂Se₃ by over half.", "The gradients are those of the magnetic state, whose order, uneven filling of the orbitals or slight distortion can give a site a gradient or an asymmetry that the structure's symmetry forbids. Where it makes a site's atoms differ, the largest is given. An NQR line leaves out the hyperfine field of that order, which would split it.", "The remaining notes are on the crystal's structure and ground state.", "r²SCAN's large moments on V made several metals' volumes over 5% too large in our tests."], "caution": "Some of these results are doubtful; see the notes after them.", "structure": {"cell": {"a": 3.672, "b": 12.597, "c": 3.917}, "sites": [["V", "4c", 0, 0.2477, 0.25], ["Au", "4c", 0, 0.9144, 0.25], ["Zn", "4c", 0, 0.5862, 0.25]], "relaxed_in": "r²SCAN", "starting_structure": "a calculated one from the Alexandria database"}, "values": {"sites": {"V": {"Vzz_1e21_V_per_m2": -0.67, "asymmetry": 0.24, "isotope": "51V", "quadrupole_coupling_size_MHz": 0.844, "highest_NQR_line_MHz": 0.18}, "Au": {"Vzz_1e21_V_per_m2": -16.0, "asymmetry": 0.6, "Vzz_axis": "along b", "isotope": "197Au", "quadrupole_coupling_size_MHz": 212, "highest_NQR_line_MHz": 112}, "Zn": {"Vzz_1e21_V_per_m2": -1.51, "asymmetry": 0.39, "isotope": "67Zn", "quadrupole_coupling_size_MHz": 4.46, "highest_NQR_line_MHz": 1.3}}}, "ground_state": {"method": "r²SCAN", "program": "dft", "energy_above_hull_meV_per_atom": 0, "magnetic_order": "antiferromagnetic"}, "notes_on_the_results": {"notes": ["By Löwdin's projections in the DFT code, Au's d orbitals hold 9.69 electrons, and dxy + dx²−y² − (dxz + dyz)/2 − dz² is +0.02, with z along the axis of Vzz. These counts move charge from anions to cations, so they compare only between sites with like neighbours, and to about 0.03 electron. A positive imbalance makes Vzz more positive, but uneven p orbitals, which aren't counted, often outweigh it.", "The gradient at Au is less sure than the known error says. Those of linear gold(I) were 11 to 38% too small, and those of square-planar gold(III) up to 1.9 mm/s off, most of all where the measured one is near zero.", "At V and Zn, a coarser mesh of k-points may change the gradient by up to a quarter, or by 0.04 × 10²¹ V/m² where it is small.", "The remaining notes are on the crystal's structure and ground state.", "Only some starts reach its moments, and DFT often gives such a metal moments that the real one lacks, so this one's may not be real."]}, "run_times": {"this_property": ["r²SCAN single point with electric field gradients (12 atoms, 1,040 k-points, spin-polarised): 2.0 min on 16 vCPUs (Intel Xeon).", "r²SCAN single point with electric field gradients on a coarser k-mesh as a check (12 atoms, 480 k-points, spin-polarised): 2.3 min on 4 vCPUs (Intel Xeon).", "r²SCAN single point (12 atoms, 480 k-points, spin-polarised): 58 s on 16 vCPUs (AMD EPYC).", "Together these used 57 vCPU-minutes."]}}